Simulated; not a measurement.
{"formula": "Rb3K3CrI8", "space_group": "C2/m", "property": "relaxed structure and formation energy", "method": {"name": "r²SCAN+U+rVV10 (U = 1 eV on Cr)", "program": "our DFT code", "known_error": "On oxides and halides with a U in our tests, it missed measured formation enthalpies by 0.03 eV per atom and volumes by 2% on average. Its competing phases and elements may have used any of our builds. Put on one zero, their energies agreed within 0.13 meV per atom in nine of ten, but about one magnetic run in fifty ended in another state."}, "notes": ["A learned potential took the relaxation's first steps, and DFT finished it. No distortion of lower symmetry was looked for, except any that an order of spins or orbitals brings, so the crystal may be unstable against one.", "The values with spin–orbit coupling rest on a further run, with no atom moved and the spins started along c. All the others leave it out. In our tests on six compounds, our DFT code and VASP differed by 0.01 eV per atom on average in the coupling's effect on the formation energy.", "The hull is built from a list of measured and predicted phases of these elements, in the same method. Most of those were relaxed by a learned potential and then loosely by DFT, which in a few left the potential's cell as it was.", "The energies of the metals with a U, and of O₂, F₂ and Cl₂, each have a shift that is fitted to measured formation enthalpies.", "A label such as Rb1 counts that element's sites, in the structure's order.", "The formation energy is relative to bcc Rb, bcc K, Cr's fitted energy and solid I₂.", "Our list of phases has no other structure of this formula, so none was compared.", "In our tests on five chlorides and bromides, the gap in r²SCAN with a U was up to 1.5 eV too narrow.", "r²SCAN+U+rVV10 can choose the wrong magnetic order, or give one to a crystal that really has none.", "With a U, an order of the d orbitals can distort a crystal far more than it really does."], "caution": "Some of these results are doubtful; see the notes after them.", "structure": {"cell": {"a": 17.119, "b": 9.841, "c": 10.087, "beta": 124.44}, "sites": [["Rb", "2a", 0, 0, 0], ["Rb", "4e", 0.25, 0.25, 0], ["K", "2d", 0, 0.5, 0.5], ["K", "4f", 0.25, 0.25, 0.5], ["Cr", "2c", 0, 0, 0.5], ["I", "4i", 0.2364, 0, 0.7282], ["I", "4i", 0.2545, 0, 0.2627], ["I", "8j", 0.0031, 0.2033, 0.3058]], "relaxed_in": "r²SCAN+U+rVV10 (U = 1 eV on Cr)", "before_relaxation": {"source": "a calculated one from the Alexandria database", "space_group": "R-3m", "cell": {"a": 10.093, "c": 25.392}, "sites": [["Rb", "9d", 0.5, 0, 0.5], ["K", "9e", 0.5, 0, 0], ["Cr", "3a", 0, 0, 0], ["I", "6c", 0, 0, 0.254], ["I", "18h", 0.1386, 0.8614, 0.0664]]}}, "values": {"formation_energy_eV_per_atom": -1.437, "energy_above_hull_meV_per_atom": 41, "band_gap_eV": 1.23, "gap_is_direct": false, "least_direct_gap_eV": 1.27, "density_g_per_cm3": 3.41, "volume_Å3_per_atom": 46.71, "magnetic_order": "ferromagnetic", "kind_of_order_is_decided_in_this_method": false, "net_moment_μB_per_formula_unit": 4.0, "formation_energy_with_spin_orbit_eV_per_atom": -1.422, "band_gap_with_spin_orbit_eV": 1.2, "dimensions_of_bonding": 3, "is_polar": false, "nearest_neighbours_Å": {"Cr–I": 2.82, "K–I": 3.46, "Rb–I": 3.58}, "neighbours": {"Rb1 and Rb2": "6 I at 3.58 to 3.66 Å [RbI₆ octahedron, angles 66 to 114°]", "K1 and K2": "6 I at 3.46 to 3.54 Å [KI₆ octahedron, angles 69 to 111°]", "Cr": "6 I (4 at 2.82 and 2 at 3.34 Å) [CrI₆ octahedron, uneven bonds]", "I1": "1 Cr at 3.34 Å, 2 K at 3.47 Å and 2 Rb at 3.59 Å", "I2": "3 K (2 at 3.46 and 1 at 3.47 Å) and 3 Rb (2 at 3.58 and 1 at 3.60 Å)", "I3": "1 Cr at 2.82 Å, 2 K at 3.53 and 3.54 Å and 2 Rb at 3.65 and 3.66 Å"}, "lowest_mixture_of_other_formulas": [{"formula": "KI", "space_group": "Fm-3m", "share_of_atoms": 0.4, "formation_energy_eV_per_atom": -1.693, "structure_is_from": "the Materials Project"}, {"formula": "RbCrI3", "space_group": "P2_1/c", "share_of_atoms": 0.333, "formation_energy_eV_per_atom": -1.035, "structure_is_from": "our own calculations"}, {"formula": "RbI", "space_group": "Fm-3m", "share_of_atoms": 0.267, "formation_energy_eV_per_atom": -1.71, "structure_is_from": "the Materials Project"}], "energy_above_that_mixture_meV_per_atom": 41}, "notes_on_the_results": {"notes": ["The crystal's relaxation moved far from the starting structure.", "The crystal's relaxation began in space group R-3m with 15 atoms in the primitive cell, and didn't keep that symmetry.", "The magnetic order is undecided, since the lowest states are too close to rank with confidence. The spins lie 9.8 Å or more apart and hardly couple, so they would be paramagnetic at all but the lowest temperatures.", "Occupations of the d shells' natural orbitals, out of 1 for each spin, with U = 1 eV on Cr: Cr, majority 0.99 × 4, 0.37 and minority 0.16, 0.07, 0.04, 0.03 × 2.", "The electrons with a U may settle in several states, and this is the lowest that a search found in this cell. The orbitals with a U have less symmetry than the starting structure, and the atoms were free to follow.", "The band gap is indirect, from Γ to a point near k = (0, 0.5, 0.5). Both edges of the gap belong to the majority spin. The least direct gap within one spin lies at a point near k = (0, 0.5, 0.5). Here k is in the reciprocal axes of the conventional cell."]}, "run_times": {"relaxation_and_ground_state": ["The learned potential PET-OMat, first guess at the structure, which DFT may not use (15 atoms): 10 s on 4 vCPUs (AMD EPYC).", "Our DFT code, r²SCAN+U+rVV10 single point (15 atoms, 16 k-points, spin-polarised): 1.7 min on 4 vCPUs (Intel Xeon).", "Our DFT code, r²SCAN+U+rVV10 search for the lowest filling of the orbitals, 3 runs (15 atoms, 4 k-points, spin-polarised, light settings): 60 s to 4.6 min each on 4 vCPUs (Intel Xeon), summing to 7.8 min.", "Our DFT code, r²SCAN+U+rVV10 single point, 7 runs (15 atoms, spin-polarised): from 24 s (2×2×2 k-mesh, light settings) to 50 s (16 k-points) on 4 vCPUs (Intel Xeon), summing to 4.5 min.", "Our DFT code, r²SCAN+U+rVV10 single point, 9 runs (spin-polarised): from 9 s (15 atoms, 16 k-points) to 25 s (30 atoms, 8 k-points, light settings) on 16 vCPUs (Intel Xeon), summing to 2.3 min.", "Our DFT code, r²SCAN+U+rVV10 relaxation, 6 runs (spin-polarised): from 19 s (15 atoms, 3×3×3 k-mesh, 2 steps) to 1.7 min (15 atoms, 3×3×3 k-mesh, 5 steps) on 16 vCPUs (Intel Xeon), summing to 4.7 min.", "Our DFT code, r²SCAN+U+rVV10 single point with band energies, 3 runs (15 atoms, spin-polarised): from 26 s (2×2×2 k-mesh, bands at 15 k-points) to 55 s (4×4×4 k-mesh, bands at 50 k-points) on 16 vCPUs (Intel Xeon), summing to 2.0 min.", "Our DFT code, r²SCAN+U+rVV10+SOC single point with band energies (15 atoms, 2×2×2 k-mesh, bands at 15 k-points): 75 s on 16 vCPUs (Intel Xeon).", "Together these used 3.7 vCPU-hours."]}}